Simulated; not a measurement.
{"formula": "KGeH2", "space_group": "P1", "property": "spin–orbit splittings at the band edges", "method": {"name": "r²SCAN with spin–orbit coupling", "program": "dft", "known_error": "In our tests on 11 semiconductors with no atom heavier than tellurium, r²SCAN's split-off energies were typically 5% under the measured ones (in Carrier and Wei, arXiv:cond-mat/0403409), while its gaps are usually too narrow, and its spin splittings have had only one test against measurement (Sakano et al., arXiv:1205.3005)."}, "notes": ["The bands, and so the gap, were made self-consistent with spin–orbit coupling, with no atom moved.", "Coordinates of k are in the reciprocal axes of the conventional cell.", "The remaining notes are on the crystal's structure and ground state.", "The gap in r²SCAN is typically 20 to 30% too narrow, by our tests."], "values": {"r²SCAN_gap_without_the_coupling_eV": 2.26, "r²SCAN_gap_with_the_coupling_eV": 2.24, "valence_top_at": "near k = (0.04, 0.13, 0.35)", "conduction_bottom_at": "near k = (−0.05, 0.19, 0.33)", "valence_spin_splitting_meV": 30, "conduction_spin_splitting_meV": 15}, "structure": {"cell": {"a": 4.814, "b": 5.217, "c": 6.727, "alpha": 99.18, "beta": 108.88, "gamma": 90.72}, "sites": [["K", "1a", 0, 0, 0], ["K", "1a", 0.246, 0.456, 0.5258], ["Ge", "1a", 0.5541, 0.5775, 0.0884], ["Ge", "1a", 0.7266, 0.9152, 0.434], ["H", "1a", 0.3992, 0.9508, 0.4392], ["H", "1a", 0.5045, 0.3253, 0.1815], ["H", "1a", 0.7791, 0.7125, 0.599], ["H", "1a", 0.8828, 0.5083, 0.1014]], "relaxed_in": "r²SCAN", "starting_structure": "a calculated one from the Alexandria database"}, "ground_state": {"method": "r²SCAN", "program": "dft", "energy_above_hull_meV_per_atom": 13, "magnetic_order": "none"}, "notes_on_the_results": {"notes": ["Without the coupling, neither edge is a threefold level that lies clear of the other bands, so no split-off energy is given.", "Spins at the valence edge: the band's two branches lie 30 meV apart. The edge lies 0.190 Å⁻¹ from the zone-boundary point k = (0, 0, 0.5), where time reversal makes them meet, and 26 meV higher than the band there. The mean of the two branches is higher at the edge too, and without the coupling the edge already lies 0.21 Å⁻¹ from that point. So it has been moved by something besides the splitting, and no linear coefficient describes it. Close to that point the band's branches part by 2αk, with α of 0.11 eV Å roughly along [1 3 0], under 0.05 roughly along [3 0 2], and next to nothing at right angles to both, which doesn't count as the edge's.", "Spins at the conduction edge: the band's two branches lie 15 meV apart, with their spins roughly along [3 0 1]. The edge is a valley away from the k-points at which time reversal makes them meet, so it has no linear coefficient. Of such points the band comes nearest to the edge at the zone-boundary point k = (0, 0.5, 0), 179 meV higher, near which its branches part by 2αk, with α of 0.06 eV Å roughly along [1 2 2], under 0.05 roughly along [0 2 −1], and next to nothing at right angles to both."]}, "run_times": {"this_property": ["r²SCAN+SOC single point with band energies (8 atoms, 72 k-points, with a search for the band edges over many further k-points): 12 s on 16 vCPUs (AMD EPYC)."]}}